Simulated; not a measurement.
{"formula": "La2RhAgAu", "space_group": "P2_1/m", "property": "electric field gradients and quadrupole couplings", "method": {"name": "r²SCAN", "program": "dft", "known_error": "These runs use's own PAW data, which differ from the ground state's."}, "notes": ["The gradients are for atoms at rest. Vzz is the tensor's principal value of largest size. A coupling is the size of eQVzz/h, for the isotope's tabulated quadrupole moment Q (Stone, IAEA, INDC(NDS)-0833, 2021). A site's number counts its element's sites in the structure's order.", "Spin–orbit coupling is left out, which can move the gradients at and beside Au. In our tests it moved some heavy elements' by next to nothing, and Bi's in Bi₂Se₃ by over half."], "caution": "Some of these results are doubtful; see the notes after them.", "values": {"sites": {"La1": {"Vzz_1e21_V_per_m2": 5.11, "asymmetry": 0.01, "isotope": "139La", "quadrupole_coupling_size_MHz": 25.5, "highest_NQR_line_MHz": 5.45}, "La2": {"Vzz_1e21_V_per_m2": -5.94, "asymmetry": 0.53, "isotope": "139La", "quadrupole_coupling_size_MHz": 29.6, "highest_NQR_line_MHz": 6.16}, "Rh": {"Vzz_1e21_V_per_m2": -13.0, "asymmetry": 0.9}, "Ag": {"Vzz_1e21_V_per_m2": -3.62, "asymmetry": 0.07}, "Au": {"Vzz_1e21_V_per_m2": -21.5, "asymmetry": 0.63, "Vzz_axis": "along c", "isotope": "197Au", "quadrupole_coupling_size_MHz": 284, "highest_NQR_line_MHz": 151}}}, "structure": {"cell": {"a": 7.708, "b": 4.213, "c": 8.126, "beta": 111.47}, "sites": [["La", "2e", 0.0222, 0.25, 0.2158], ["La", "2e", 0.6386, 0.25, 0.3735], ["Rh", "2e", 0.1081, 0.25, 0.6069], ["Ag", "2e", 0.3562, 0.25, 0.9555], ["Au", "2e", 0.6831, 0.25, 0.8081]], "relaxed_in": "r²SCAN", "starting_structure": "a calculated one from the Alexandria database"}, "ground_state": {"method": "r²SCAN", "program": "dft", "energy_above_hull_meV_per_atom": 33, "magnetic_order": "none"}, "notes_on_the_results": {"notes": ["By Löwdin's projections in the DFT code, Au's d orbitals hold 9.64 electrons, and dxy + dx²−y² − (dxz + dyz)/2 − dz² is −0.02, with z along the axis of Vzz. These counts move charge from anions to cations, so they compare only between sites with like neighbours, and to about 0.03 electron. A positive imbalance makes Vzz more positive, but uneven p orbitals, which aren't counted, often outweigh it.", "The gradient at Au is less sure than the known error says. Those of linear gold(I) were 11 to 38% too small, and those of square-planar gold(III) up to 1.9 mm/s off, most of all where the measured one is near zero.", "At La1, La2, Rh and Ag, a coarser mesh of k-points may change the gradient by up to a quarter, or by 0.04 × 10²¹ V/m² where it is small.", "Where the asymmetry is near 1, Vzz's sign and axis say little."]}, "run_times": {"this_property": ["r²SCAN single point with electric field gradients (10 atoms, 1,620 k-points): 1.8 min on 16 vCPUs (Intel Xeon).", "r²SCAN single point with electric field gradients on a coarser k-mesh as a check (10 atoms, 784 k-points): 4.4 min on 4 vCPUs (Intel Xeon).", "r²SCAN single point (10 atoms, 360 k-points): 24 s on 16 vCPUs (AMD EPYC).", "Together these used 52 vCPU-minutes."]}}